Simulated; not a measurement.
{"fragment": "Al(MeCp)I", "formula": "AlC6H7I", "abbreviations": {"MeCp": "methylcyclopentadienyl, C6H7"}, "face": "Al₃Sc(111)", "about": "Part of a network of reactions for the thermal atomic layer deposition of Al3Sc on itself. The slab was cut from the crystal at rev-vdW-DF2's lattice (a = 4.094 Å), and is 7.3 Å thick, with its lowest 50% of atoms held and Al and Sc outermost. In rev-vdW-DF2 it had the lowest surface energy of 9 endings of 5 low-index faces that aren't polar, each in its smallest cell, at chemical potentials midway between those of the film's equilibria with its two neighbouring solids. In rev-vdW-DF2's tests of this slab with Cl, CO and an adatom, a finer k-mesh than the energies' moved an energy of adsorption by up to 0.03 eV (2.3%), a wider cell (where the site was the same) by 0.04 eV (2.8%), and more held layers by 0.11 eV (7.6%), where the percentages are of those energies' mean size.", "method": "Plane-wave PAW DFT. rev-vdW-DF2 made the structures and vibrations, from starts that learned potentials proposed, and r²SCAN+rVV10, optB88-vdW and RPBE are single points on those structures. optB88-vdW is close kin to rev-vdW-DF2, so their agreement shows little, and RPBE has no dispersion, so it binds large fragments too weakly. A star marks what is adsorbed. Each fragment is alone in its cell on a clean face, where a film that grows is crowded and rough. Energies are electronic, with no zero-point energy unless they say so. The slab is Al48Sc16, with its lowest 32 atoms held, in a cell of 1.16 nm² by 25 Å, with a dipole correction. Its k-mesh is 2×2 shifted for structures and 3×3 shifted for energies, which are extrapolated from a Gaussian smearing of 0.2 eV. Each energy had a search for lower electronic states. rev-vdW-DF2's also tested for a magnet, and the other methods have spin only where it found one. Free molecules and solids were relaxed in rev-vdW-DF2 too, in cells and meshes of their own, and each method has one cutoff for them and the slab. Atoms count as bonded within 1.22 times the sum of their covalent radii plus 0.1 Å, and hollows of different stacking aren't told apart. Wavenumbers are with the slab held still, so by the reduced mass the stretch of a bond to one of its atoms is too low, by up to about half where that atom is much the lighter.", "search": "The learned potential PET-MAD relaxed 112 starts, which were made by docking it at random sites. It then tried 96 changes to the lowest. Another learned potential relaxed 144 more starts. DFT relaxed 5 of the proposed structures.", "known_errors": ["Against 9 binding energies of H, O and small molecules on Ru, Rh and Ir, derived from measurements, the mean absolute error was 0.33 eV (29% of the mean size) in rev-vdW-DF2, 0.49 (43%) in r²SCAN+rVV10, 0.33 (29%) in optB88-vdW and 0.29 (25%) in RPBE. In rev-vdW-DF2, all of them were too strong. RPBE's error is mostly that of NH₃ and two alkanes, which it binds too weakly or not at all. In rev-vdW-DF2, 7 differences between them of over 0.2 eV (0.61 on average) were 25% off, and 100% had the right sign. So rev-vdW-DF2 missed our pass mark (0.2 eV and 25%, with differences under 50% off and 85% right in sign). Trends between faces are barely tested. No measured case had a halogen, a precursor or a large ligand, or was on Mo or a compound.", "In all 26 whole reactions that were checked against tabulated enthalpies (of metal halides, carbonyls and RuO₄), all four methods put the way from the gaseous precursor to the film too far uphill, by a mean 1.6 to 1.9 eV a molecule (47% to 57% of the mean size). Their spread doesn't show this error, and how it's shared among the steps is unknown.", "A random 75 early fragments were searched again, about three times as hard and from another seed. In rev-vdW-DF2 that found a state over 0.1 eV lower (3% of a mean formation energy) in 6 of them, by at most 0.8 eV. The larger ones among them had had about 50 to 65 starts on PET-MAD, where later ones have 112."], "first_starts_that_became_something_else_on_PET-MAD": {"Al(MeCp)* + I*": 56}, "formation_energy_eV": {"reaction": "Al(solid) + 6 CH4(g) + HI(g) → Al(MeCp)I* + 9 H2(g)", "rev-vdW-DF2": 3.65, "r²SCAN+rVV10": 4.41, "optB88-vdW": 3.48, "RPBE": 5.61, "range": "2.13 eV, 50% of their mean size (0.93 eV without RPBE)", "signs": "agree"}, "in_rev-vdW-DF2": {"bonded": "Al to 2 Al and 1 Sc; I to 1 Al and 1 Sc", "bonds_to_the_slab_Å": {"Al1–Al(s)": [2.69, 2.9], "Al1–Sc(s)": [3.0], "I15–Sc(s)": [2.95], "I15–Al(s)": [3.1]}, "own_bonds_Å": {"Al1–C6": 2.27, "C2–C6": 1.5, "Al1–C7": 2.36, "C6–C7": 1.43, "Al1–C9": 2.4, "C7–C9": 1.42, "Al1–C11": 2.28, "C9–C11": 1.41, "Al1–C13": 2.2, "C6–C13": 1.43, "C11–C13": 1.44, "Al1–I15": 3.09}, "bader_charge_e": -0.59, "bader_charges_e": {"Al1": 0.84, "C2": 0.03, "C6": -0.19, "C7": -0.24, "C9": -0.15, "C11": -0.23, "C13": -0.28, "I15": -0.65}, "work_function_eV": {"clean": 4.43, "with_it": 3.82}, "d_band_centre_of_the_bonded_atoms_when_clean_eV": 1.95, "largest_move_of_a_slab_atom_Å": 0.23, "wavenumbers_cm-1": "29 43 46 53 69 83 88 100 112 152 188 219 277 321 416 579 588 624 782 787 841 844 877 923 963 1011 1018 1031 1063 1215 1220 1323 1365 1374 1386 1427 1442 1467 2929 2982 3006 3072 3126 3137 3149", "poses_and_their_eV_above_it_on_the_structures_mesh": [["Al to 2 Al and 1 Sc; I to 1 Al and 1 Sc", 0.0], ["Al to 2 Al and 1 Sc; C to 1 Sc; I to 1 Sc", 0.1], ["Al to 2 Al and 1 Sc; C to 1 Sc; I to 1 Sc", 0.11]], "structure_Å": "Al1 0.00 0.00 2.14; C2 0.01 -2.84 3.87; H3 0.28 -3.46 3.01; H4 -1.09 -2.80 3.93; H5 0.38 -3.35 4.78; C6 0.59 -1.47 3.77; C7 1.83 -1.11 3.13; H8 2.50 -1.81 2.62; C9 2.06 0.28 3.33; H10 2.90 0.84 2.93; C11 0.96 0.81 4.04; H12 0.82 1.85 4.31; C13 0.06 -0.27 4.32; H14 -0.87 -0.19 4.87; I15 -3.07 -0.10 2.50; Sc(s) 1.66 -1.07 -0.12; Al(s) -1.18 -1.26 -0.19; Al(s) 0.26 1.55 -0.04; Sc(s) -4.08 -1.06 -0.09; Al(s) -2.66 1.55 -0.10"}, "run_times": ["a search for a fragment's poses with the learned potential PET-MAD (79 atoms): 923 s on 16 vCPUs (AMD EPYC).", "relaxations with a learned potential, and not DFT (79 atoms): 11 s on one shared H100.", "rev-vdW-DF2 relaxation of a slab, 6 runs (64 to 79 atoms): 17 to 291 s each on 16 vCPUs (AMD EPYC).", "rev-vdW-DF2 single point on a slab, with a search for lower electronic states, 3 runs (64 to 79 atoms): 14 to 204 s each on 16 vCPUs (AMD EPYC).", "r²SCAN+rVV10 single point on a slab, with a search for lower electronic states, 2 runs (64 to 79 atoms): 59 to 71 s each on 16 vCPUs (AMD EPYC).", "optB88-vdW single point on a slab, with a search for lower electronic states, 2 runs (64 to 79 atoms): 23 to 38 s each on 16 vCPUs (AMD EPYC).", "RPBE single point on a slab, with a search for lower electronic states, 2 runs (64 to 79 atoms): 12 to 21 s each on 16 vCPUs (AMD EPYC).", "rev-vdW-DF2 force constants of an adsorbate by finite differences in the DFT code, 3 runs (79 atoms): 248 to 482 s each on 16 vCPUs (AMD EPYC)."]}